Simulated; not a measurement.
{"formula": "Cs2TlScS4", "space_group": "Fddd", "property": "Bader charges", "method": {"name": "r²SCAN+rVV10, with Bader's analysis of the density", "program": "our DFT code", "known_error": "In our tests on over 100 crystals, our DFT code's and VASP's mean charges of an element differed by 0.01 e in the median, and by about 0.3 e at most, in perchlorates, where our DFT code's match a calculation with all the electrons."}, "notes": ["A Bader charge is not an oxidation state: in a salt it's usually smaller, and in an alloy it also counts how the atoms share the space.", "Our own script averages the atoms' charges, and gives any maximum of the density on a bond between two like atoms of a non-metal or metalloid to those atoms.", "The values leave out spin–orbit coupling.", "The remaining notes are on the crystal's structure and ground state.", "The gap in r²SCAN+rVV10 is typically 20 to 30% too narrow, by our tests."], "structure": {"origin_choice": 2, "cell": {"a": 6.201, "b": 14.109, "c": 24.675}, "sites": [["Cs", "16g", 0.125, 0.125, 0.4462], ["Tl", "8a", 0.125, 0.125, 0.125], ["Sc", "8b", 0.125, 0.125, 0.625], ["S", "32h", 0.1117, 0.2745, 0.9289]], "relaxed_in": "r²SCAN+rVV10", "starting_structure": "a calculated one from the Alexandria database"}, "values": {"mean_charges_e": {"Cs": 0.83, "Tl": 0.8, "Sc": 1.76, "S": -1.05}, "mean_basin_volumes_Å3": {"Cs": 40.5, "Tl": 24.1, "Sc": 11.3, "S": 38.0}}, "ground_state": {"method": "r²SCAN+rVV10", "program": "our DFT code", "energy_above_hull_meV_per_atom": 106, "magnetic_order": "none"}, "run_times": {"this_property": ["Our DFT code, r²SCAN+rVV10 single point with Bader charges (16 atoms, 80 k-points): 17 s on 16 vCPUs (Intel Xeon)."]}}